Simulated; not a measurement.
{"formula": "Ba3ScSb2O9", "space_group": "P-3m1", "property": "orbital make-up of the electronic states", "method": {"name": "r²SCAN, with Löwdin's projections of the states", "program": "our DFT code", "known_error": "In our tests on 61 crystals, our DFT code and VASP agreed within 0.05 eV on a centre and 1 point on a share nine times in ten, but another choice of orbitals often changes a share by 10 to 60% of itself, and typically moves a centre by 0.1 eV, or by 0.3 for an early metal's d and 0.7 for a metal's p."}, "notes": ["Our DFT code projects the states on free atoms' orbitals, made orthogonal by Löwdin's method, and our own script averages over energy, so counts and shares are approximate.", "A shell's centre is the mean energy of the middle 80% of its filled states, over all its element's atoms, and its marks are the means around their 10% and 90% points. Its count includes its share of the bonds, so a formally empty shell has one too.", "What a shell has below the lowest energy that is counted, as in the 2s bands of N, O and F, is left out, so its count can be short.", "Energies are from the Fermi level, and states are counted down to −12 eV, or −17 for Ba 5p and Sb 5s. A shell may have gaps between its marks, so its centre is a mean and needn't be a level. Weight in a distant band can pull a mark far out, and the centre too.", "Densities of states are of both spins, and are converged to about 5%, except beside narrow peaks and in dips. Those at the Fermi level are averaged over about 0.1 eV, so beside a steep edge they take in its tail.", "The rest of the states lies in shells that aren't named, such as most elements' outer s, or in no orbital, as between the atoms. Most metals' empty p shells aren't projected on, so their neighbours' counts and shares take in part of that weight.", "The empty d shell of Ba is projected on for the shares, and not for the counts.", "The d shells of Ba and Sc are wide enough to take in part of the neighbours' states, so their weight in the filled states and at the Fermi level can be too high.", "These states are calculated without spin–orbit coupling, which would split Ba 5p and Sb 5p."], "caution": "The crystal's structure or ground state is in some doubt; see the notes after the results.", "values": {"filled_shells": {"Ba 5p": {"electrons_per_atom": 5.9, "centre_eV": -13.44, "lower_mark_eV": -13.7, "upper_mark_eV": -12.5}, "Sc 3d": {"electrons_per_atom": 1.2, "centre_eV": -5.38, "lower_mark_eV": -7.5, "upper_mark_eV": -4.0}, "Sb 5s": {"electrons_per_atom": 0.9, "centre_eV": -9.25, "lower_mark_eV": -11.8, "upper_mark_eV": -0.5}, "Sb 5p": {"electrons_per_atom": 1.1, "centre_eV": -7.15, "lower_mark_eV": -8.4, "upper_mark_eV": -4.8}, "O 2p": {"electrons_per_atom": 5.1, "centre_eV": -4.8, "lower_mark_eV": -7.5, "upper_mark_eV": -3.5}}, "states_at_the_fermi_level_per_eV_per_atom": 0.11, "mean_states_per_eV_per_atom_in_ranges_from_the_fermi_level": {"−1.5 to 0 eV": 0.044, "−0.3 to 0 eV": 0.087, "0 to 0.3 eV": 0.11, "0 to 1.5 eV": 0.069}, "shares_at_the_fermi_level_percent": {"Sb 5s": 36, "O 2p": 36, "Sc 3d": 9, "Sb 5p": 7, "the rest": 12}, "states_at_the_fermi_level_per_eV_per_atom_of_its_element": {"Ba 5d": 0.001, "Sc 3d": 0.15, "Sb 5s": 0.3, "Sb 5p": 0.057, "O 2p": 0.066}}, "structure": {"cell": {"a": 5.879, "c": 7.192}, "sites": [["Ba", "1a", 0, 0, 0], ["Ba", "2d", "1/3", "2/3", 0.3335], ["Sc", "1b", 0, 0, 0.5], ["Sb", "2d", "1/3", "2/3", 0.8271], ["O", "3e", 0.5, 0, 0], ["O", "6i", 0.1701, 0.8299, 0.669]], "relaxed_in": "r²SCAN", "starting_structure": "a calculated one from the Alexandria database"}, "ground_state": {"method": "r²SCAN", "program": "our DFT code", "energy_above_hull_meV_per_atom": 60, "magnetic_order": "none"}, "notes_on_the_results": {"notes": ["Within 1.5 eV of the Fermi level the density of states, per eV and atom and averaged over about 0.1 eV, is highest (0.13) at +1.45 eV. Within 1.5 eV of the Fermi level it is lowest (0.006) at the lower end of that range.", "The remaining notes are on the crystal's structure and ground state.", "The ground state's Fermi level lies about 1.7 eV above a gap of about 1.4 eV, with 1 electron between them for every 15 atoms.", "By the formula's charges, its Sb has a partly filled s shell, so in the real crystal those ions may split into two valences and open a gap. In our tests BaBiO₃, SrBiO₃ and BiO₂ were metals with one Bi site, but had gaps in lower forms with two."]}, "run_times": {"this_property": ["Our DFT code, r²SCAN single point with density of states, 2 runs (15 atoms, 245 k-points, 1,521-point k-mesh for the density of states): 16 to 24 s each on 16 vCPUs (AMD EPYC).", "Of these, the runs added for the analysis of the shells (methods run: r²SCAN) used 4.3 vCPU-minutes.", "Of these, the runs added for the analysis of the Fermi level (methods run: r²SCAN) used 6.4 vCPU-minutes.", "A calculation may also rest on runs that weren't added for it."]}}